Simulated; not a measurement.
{"formula": "Ca2Pt4Ga3Al", "space_group": "P-4m2", "property": "plasma frequency and Fermi velocity", "method": {"name": "r²SCAN", "program": "The DFT code and BoltzTraP2 26.3.1", "known_error": "In our tests on 28 metals, its plasma frequencies missed the measured ones by 13% in the median and were mostly too high, most of all in the magnets Fe and FeSn, at 1.7 and 2.6 times the measured."}, "notes": ["BoltzTraP2 interpolated the bands from 702 irreducible k-points. The sums over the Fermi surface are at 300 K, without spin–orbit coupling. The plasma frequency is Drude's, unscreened. All electrons are taken to have one mean free path λ, which isn't calculated. Correlations that make electrons heavier are left out."], "values": {"plasma_frequency_eV": 4.14, "rms_fermi_velocity_1e5_m_per_s": 5.38, "resistivity_times_mean_free_path_1e-16_ohm_m2": 16.2, "lowest_plasma_frequency_eV": 3.29, "highest_plasma_frequency_eV": 4.5, "resistivity_times_mean_free_path_along_best_axis_1e-16_ohm_m2": 13.6, "resistivity_times_mean_free_path_along_worst_axis_1e-16_ohm_m2": 26.0}, "structure": {"cell": {"a": 4.124, "c": 10.874}, "sites": [["Ca", "2g", 0, 0.5, 0.248], ["Pt", "1a", 0, 0, 0], ["Pt", "1b", 0.5, 0.5, 0], ["Pt", "2g", 0, 0.5, 0.6354], ["Ga", "1c", 0.5, 0.5, 0.5], ["Ga", "2g", 0, 0.5, 0.8658], ["Al", "1d", 0, 0, 0.5]], "relaxed_in": "r²SCAN", "starting_structure": "a calculated one from the Alexandria database"}, "ground_state": {"method": "r²SCAN", "program": "dft", "energy_above_hull_meV_per_atom": 0, "magnetic_order": "none"}, "notes_on_the_results": {"notes": ["The plasma frequency is 4.50 eV in the ab plane and 3.29 along c, with a root mean square of 4.14. On their own k-mesh, these sums have 0.42 states per eV and atom at the Fermi level.", "The resistivity times λ is 13.6 × 10⁻¹⁶ Ω m² in the ab plane and 26.0 along c, with a harmonic mean of 16.2."]}, "run_times": {"this_property": ["r²SCAN single point with band energies (10 atoms, 256 k-points, bands at 50 k-points): 29 s on 4 vCPUs (AMD EPYC).", "r²SCAN single point with band energies, 6 runs (10 atoms, 256 k-points): from 15 s (bands at 126 k-points) to 36 s (bands at 702 k-points) on 16 vCPUs (AMD EPYC), summing to 2.6 min.", "BoltzTraP2, band interpolation and Boltzmann transport, 4 runs (10 atoms, 10 bands): from 6 s (50 irreducible k-points) to 11 s (702 irreducible k-points) on 4 vCPUs (AMD EPYC), summing to 33 s.", "Together these used 45 vCPU-minutes."]}}